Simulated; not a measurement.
{"formula": "Ag6RhF8", "space_group": "R-3m", "property": "magnetic ground state among collinear orders", "method": {"name": "r²SCAN", "program": "dft", "known_error": "On oxides and halides that come out as metals without a U in our tests, it told rightly whether a magnet has a net moment or is an antiferromagnet in 25 of 44, and gave moments to 32 of 38 that have no magnetic order. Its competing phases and elements may have used any of our builds. Put on one zero, their energies agreed within 0.13 meV per atom in nine of ten, but about one magnetic run in fifty ended in another state."}, "structure": {"cell": {"a": 6.937, "c": 15.284}, "sites": [["Ag", "18h", 0.1464, 0.8536, 0.4298], ["Rh", "3a", 0, 0, 0], ["F", "6c", 0, 0, 0.3158], ["F", "18h", 0.1276, 0.8724, 0.9199]], "relaxed_in": "r²SCAN", "starting_structure": "a calculated one from the Alexandria database"}, "values": {"magnetic_order": "none", "kind_of_order_is_decided_in_this_method": true, "net_moment_μB_per_formula_unit": 0.0}, "ground_state": {"method": "r²SCAN", "program": "dft", "energy_above_hull_meV_per_atom": 77}, "notes_on_the_results": {"notes": ["No lower state came from starting with parallel or opposed spins.", "The ground state's Fermi level lies about 0.3 eV below a gap of about 1.4 eV, with 1 hole between them for every 15 atoms."]}}